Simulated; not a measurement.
{"defect": "a vacancy of Si", "passivant": "N in place of C beside it", "place": "3.2 Å into the 4H-SiC from interface 1, the Si face, (0001), of 4H-SiC under SiO₂", "stack": "SiO₂ on the polar faces of 4H-SiC", "series": ["N at one Si vacancy (at Si146, a vacancy of Si) in a stack of SiO₂ on the polar faces of 4H-SiC, by the number of passivating atoms"], "model": "The clean cell has 282 atoms and is 11.1 × 11.1 Å in the plane. It repeats 15 Å of 4H-SiC and 11 Å of amorphous SiO₂, with no vacuum. In the plane the 4H-SiC has r²SCAN's lattice constant (a = 3.078 Å). The film is one small, fully bonded network of about 2.2 g/cm³, which stands in for the glass. Interface 1 has 11 Si–O bonds to the film, with one C adatom on three Si. Interface 2 has eight C–Si and three C–O bonds to the film. The cell is one of 48 networks that were annealed by switching bonds under a model of springs, with eight H atoms on chosen sorts of site. The learned potential PET-MAD relaxed the lowest, and r²SCAN chose among eight for a low energy, a clean gap, a small field in the channel and a usual density. The cell was aged until 47 anneals and pushes with PET-MAD proposed nothing that r²SCAN put 0.01 eV lower. r²SCAN then relaxed its atoms and its period. A real interface has many local structures, and this is only one.", "method": "Plane-wave PAW DFT in our DFT code, with waves that fade out about a cutoff of 510 eV and end at 561, the one k-point (¼, ¼, ¼) and 0.01 eV of Gaussian smearing. The meta-GGA r²SCAN and the screened hybrid HSE06 each relaxed all the atoms, at a fixed lattice. The learned potential PET-MAD, which knows no charge, relaxed 80 starts of the bare defect and 74 with the passivant, and proposed their forms. Rough neutral single points, and then the relaxed states' orbitals, suggested which charges could be stable with the Fermi level between about -0.3 and 3.4 eV on HSE06's scale below. No charge past ±4 was tried, nor past ±2 in a cell that differs from the clean one only by an O atom or an added H. r²SCAN relaxed the likeliest forms, and any that were built by rule, with the charge +4, +2, +1, 0, −1, −2, −3 or −4 when bare and +3, +2, +1, 0, −1, −2 or −3 with the passivant. In each charge that the bare defect or the passivated one held, it also relaxed any new form among the lowest two that another learned potential found from those forms and 32 or more distortions. For the bare and the passivated defect that search had two rounds, whose starts and forms are counted together, repeats included. The second had more and other distortions, and handed up to twice as many forms to r²SCAN. HSE06 relaxed the lowest of them, and further starts. Each charge's lowest state was then solved again with a free spin and a search for lower electronic states. A charge counts only if it stays at the defect, and its periodic images are removed by this study's own solution of Komsa and Pasquarello's model for layered dielectrics. The single points are only of the charges that HSE06 holds. So small a cell can't show a shallow level. A layer's band edges are calculated apart, in the same functional on a k-mesh, and lined up by the potential at its inner atoms. They are the bulk material's, and lack a thin layer's confinement, though a monolayer's are those of the lone sheet. A crystal's have r²SCAN's shift from spin–orbit coupling, which nothing else has, and a glass's lie in the tails of its bands. No energy has vibrations or temperature.", "known_errors": "Against 10 measured activation energies of H₂'s reaction with dangling bonds and of the H's loss, with zero-point terms, HSE06 was 0.35 eV off on average (16% of their size). That missed our marks, but beat predicting no change between like cases. The others' mean misses were: HISS 0.36 eV (17%), r²SCAN 0.39 eV (18%). At the Si and Ge of a channel, its barriers counted from H₂ in the gas were on average 0.33 eV too low (21%), and its energies to free an H atom 0.48 eV too high (18%). Some of the measured barriers count from H₂ dissolved in the oxide, which could move that first error by 0.1 eV (6%) either way. Those are all in Si, SiGe, SiC or SiO₂, and no other material's, passivant's or step's energy was checked. r²SCAN's anharmonic X–H stretches were on average 2.6% from 12 measured ones, some of them on free surfaces. That failed our check, as it did no better between like cases than predicting no change. Against 10 measured levels of dangling bonds at Si and SiC under SiO₂, HSE06 was 0.58 eV off on average (28% of the gap). That failed our check, as it did no better between like cases than predicting no change. On Si its +1/0 levels were on average 0.31 eV too low (28%), and its 0/−1 levels 0.13 eV too high (12%). On SiC those of a C adatom over a second-layer C, which may not be the measured centre, were 2.01 eV too high (62%). On the hollow site, which was tried afterwards, its +1/0 level was 0.43 eV too low (13%), and its 0/−1 level 0.92 eV too high (28%). Against 46 measured levels of main-group defects in bulk crystals, placed in the middle of such stacks' channels, HSE06 gave a value for 43, and was 0.13 eV off on average (7% of the gap). That missed our marks, but beat predicting no change between like cases. Against 24 measured levels of transition metals placed likewise, HSE06 was 0.18 eV off on average (13% of the gap). That passed our check. Against 9 measured levels in insulators, which are less surely assigned, HSE06 gave a value for 7, and was 0.54 eV off on average (8% of the insulator's calculated gap), mostly too low. That missed our marks, but beat predicting no change between like cases. Against 36 measured valence offsets at insulators, HSE06 was 0.73 eV off on average (36% of their size), mostly too low. That missed our marks, but beat predicting no change between like cases. HSE06's isotropic hyperfine couplings were a median of 22% from 9 measured ones. That missed our marks, but beat predicting no change between like cases. This stack's HSE06 barrier for holes from 4H-SiC into amorphous SiO₂, at its (0001) face, is 0.64 eV (23%) under the median of 4 laboratories' measurements, which span 1.1 eV. This stack's HSE06 barrier for electrons from the valence edge of 4H-SiC into amorphous SiO₂, at its (0001) face, is 0.72 eV (12%) under one laboratory's measurement. A 4×4 k-mesh moved r²SCAN's formation energies of seven defects by up to 0.03 eV (about 1%) in a stack on Si that is 12 Å wide, and a Si vacancy's by 0.18 eV (about 5%) in one of 11 Å. The search for forms had one round unless the method says two, and it can miss a lower one, above all in a glass. After one round, a harder search put some charge over 0.1 eV lower in r²SCAN in 18 of 70 random defects, by 0.55 eV on average (19% of those formation energies) and up to 1.3. After two, a third round did so in 8 of 50 others, by 0.47 eV on average (23% of those formation energies) and up to 1.0. A state with fewer than two unpaired electrons had our DFT code's light search for lower electronic states, and its standard one lowered none of 180 such states. In 139 defects, VASP's r²SCAN levels on the same structures differed by 0.02 eV on average (0.8% of the first layer's HSE06 gap). In 73 cases drawn at random, a wider search from another seed found a passivated form over 0.1 eV lower in r²SCAN for 21, by up to 3.44 eV (74% of its binding energy). In 69 cases, VASP's r²SCAN binding energy on the same structures differed by 0.03 eV on average (0.5%).", "notes": ["Bare: In HSE06's charge +2, +1 and 0 a neighbouring C has moved into the vacant site and left its own, which makes another defect. So a level between such a charge and another joins two different defects.", "Bare: In charge 0 the atoms ended in different forms in HSE06 and r²SCAN, so part of their difference is one of structure.", "Bare: At a level outside the gap of 4H-SiC, one of the two charges would in time give its carrier to those bands. It stays at the defect here, since this thin cell's gap is wider or its own atoms hold it.", "Bare: In r²SCAN charge 0 has another spin than in HSE06.", "With the passivant: In HSE06's charge +3, +2 and +1 a neighbouring C has moved into the vacant site and left its own, which makes another defect. So a level between such a charge and another joins two different defects.", "With the passivant: In HSE06 these atoms have left their sites in the clean stack, by up to 3.1 Å: in charge +2 and +1, C161. The energies and levels of such a charge include that rearrangement.", "With the passivant: In HSE06's charge +3, +2 and +1 the defect's rebonding has left Si174 short of a bond, about 3 Å away and 0.5 Å into the 4H-SiC from interface 1, the Si face, (0001), of 4H-SiC under SiO₂. In HSE06's charge +2 and +1 the defect's rebonding has left Si177 short of a bond, about 3 Å away and 0.6 Å into the 4H-SiC from interface 1, the Si face, (0001), of 4H-SiC under SiO₂. A carrier on such an atom counts as staying at the defect, but the place given and the model of the images don't follow it there. ", "With the passivant: HSE06's charge 0 has opposed spins, and is a broken-symmetry state."], "conventions": "Edges, levels and orbitals count from each functional's own valence edge of 4H-SiC, where that layer comes nearest to the bare defect. A built-in field makes that edge vary with depth, which moves any energy that changes the charge. A binding energy is what it takes to remove the passivant, and a reaction energy is negative where passivation gives energy off. A solid element has its r²SCAN structure, a dense k-mesh, and no spin unless it's Cr, Mn, Fe, Co or Ni. An energy at an edge or at mid-gap has the Fermi level there in 4H-SiC, and each defect in its lowest held charge. Atoms keep their numbers in the clean stack, added ones follow those, and z runs across the layers. Each near atom is at its periodic image nearest the defect, so a bond may cross the cell's edge. An IAO charge is an atom's charge in our DFT code's intrinsic atomic orbitals.", "band_edges_eV": {"HSE06": {"4H-SiC": {"valence": 0.0, "conduction": 3.13}, "amorphous SiO₂": {"valence": -2.13, "conduction": 5.34}}, "HISS": {"4H-SiC": {"valence": 0.0, "conduction": 3.67}, "amorphous SiO₂": {"valence": -2.51, "conduction": 6.03}}, "TASK": {"4H-SiC": {"valence": 0.0, "conduction": 2.96}, "amorphous SiO₂": {"valence": -1.97, "conduction": 6.53}}, "r²SCAN": {"4H-SiC": {"valence": 0.0, "conduction": 2.6}, "amorphous SiO₂": {"valence": -1.72, "conduction": 4.64}}, "G₀W₀ from HSE06, in the bulk crystal, on HSE06's scale, with no like correction to the defect's levels": {"known_error": "G₀W₀'s edges aren't shown to be better than the hybrids'. It has no vertex terms or vibrations, its gap of Si is 1.41 eV, or 26% over the 1.12 measured at room temperature, and a start from r²SCAN made seven crystals' gaps 6 to 15% narrower.", "4H-SiC": {"valence": -0.68, "conduction": 3.01}}}, "reaction_energy_at_mid-gap_eV": {"exchanging atoms with N₂ molecules and graphite": {"HSE06": -2.42, "HISS": -2.84, "r²SCAN": -3.01}}, "effect on the gap of 4H-SiC": {"bare, it has a deep level in the gap; with the passivant, it has a deep level in the gap": ["HSE06", "HISS", "TASK", "r²SCAN"]}, "lowest_held_charges_as_the_Fermi_level_rises_through_that_gap": {"bare": {"HSE06": ["+2", "+1", "−1", "−2", "−3"], "HISS": ["+2", "+1", "−1", "−2", "−3"], "TASK": ["+2", "+1", "−1", "−2", "−3", "−4"], "r²SCAN": ["+2", "+1", "−1", "−2", "−3"]}, "passivated": {"HSE06": ["+3", "0", "−1", "−2", "−3"], "HISS": ["+3", "0", "−1", "−2", "−3"], "TASK": ["0", "−1", "−2", "−3"], "r²SCAN": ["0", "−1", "−2", "−3"]}}, "charge_transition_levels_eV": {"bare": {"+2/+1": {"HSE06": 1.16, "HISS": 1.32, "TASK": 0.89, "r²SCAN": 0.78}, "+1/0, which are never the lowest together in HSE06": {"HSE06": 2.29, "HISS": 2.73, "TASK": 1.9, "r²SCAN": 1.6}, "+1/−1": {"HSE06": 1.87, "HISS": 2.01, "TASK": 1.16, "r²SCAN": 1.22}, "0/−1, which are never the lowest together in HSE06": {"HSE06": 1.45, "HISS": 1.29, "TASK": 0.41, "r²SCAN": 0.83}, "−1/−2": {"HSE06": 2.12, "HISS": 2.62, "TASK": 1.68, "r²SCAN": 1.72}, "−2/−3": {"HSE06": 2.75, "HISS": 3.11, "TASK": 2.4, "r²SCAN": 2.39}, "−3/−4": {"HSE06": 3.25, "HISS": 3.73, "TASK": 2.94, "r²SCAN": 2.89}}, "passivated": {"+3/+2, which are never the lowest together in HSE06": {"HSE06": 0.49, "HISS": 0.66, "TASK": 0.27, "r²SCAN": 0.14}, "+3/0": {"HSE06": 0.37, "HISS": 0.39, "TASK": -0.07, "r²SCAN": -0.07}, "+2/+1, which are never the lowest together in HSE06": {"HSE06": 0.53, "HISS": 0.85, "TASK": 0.33, "r²SCAN": 0.26}, "+1/0, which are never the lowest together in HSE06": {"HSE06": 0.08, "HISS": -0.33, "TASK": -0.83, "r²SCAN": -0.62}, "0/−1": {"HSE06": 1.36, "HISS": 1.83, "TASK": 0.97, "r²SCAN": 0.95}, "−1/−2": {"HSE06": 2.12, "HISS": 2.58, "TASK": 1.74, "r²SCAN": 1.75}, "−2/−3": {"HSE06": 2.77, "HISS": 3.21, "TASK": 2.44, "r²SCAN": 2.42}}}, "agreement_of_the_functionals": {"all_give_the_reaction_with_the_elements_one_sign": true}, "bare_at_mid-gap_in_HSE06": [{"charge": "+1", "net_spin_moment_mu_B": 1, "atoms": [{"atom": "C132", "bonds_angstrom": {"C130": 1.569, "Si147": 1.916, "Si149": 1.928, "Si117": 1.947}, "bond_angles_degrees": [100.8, 101.8, 105.9, 107.1, 119.4, 120.5], "iao_charge": -0.75, "iao_charge_in_the_clean_stack": -1.06}, {"atom": "C130", "bonds_angstrom": {"C132": 1.569, "C128": 1.577, "C161": 1.59}, "bond_angles_degrees": [117.6, 119.3, 119.8], "iao_charge": -0.04, "iao_charge_in_the_clean_stack": -1.06}, {"atom": "C128", "bonds_angstrom": {"C130": 1.577, "Si141": 1.919, "Si140": 1.932, "Si113": 1.952}, "bond_angles_degrees": [102.1, 102.4, 105.0, 105.6, 119.6, 120.5], "iao_charge": -0.75, "iao_charge_in_the_clean_stack": -1.06}, {"atom": "C161", "bonds_angstrom": {"C130": 1.59, "Si173": 1.899, "Si174": 1.923, "Si177": 1.935}, "bond_angles_degrees": [102.9, 103.1, 107.0, 110.3, 116.5, 116.7], "iao_charge": -0.79, "iao_charge_in_the_clean_stack": -1.08}, {"atom": "Si115", "bonds_angstrom": {"C103": 1.863, "C98": 1.864, "C101": 1.874}, "bond_angles_degrees": [109.2, 109.4, 112.2], "iao_charge": 0.84, "iao_charge_in_the_clean_stack": 1.05}, {"atom": "Si143", "bonds_angstrom": {"C129": 1.844, "C158": 1.853, "C127": 1.867}, "bond_angles_degrees": [106.8, 111.2, 113.5], "iao_charge": 0.9, "iao_charge_in_the_clean_stack": 1.07}, {"atom": "Si148", "bonds_angstrom": {"C134": 1.853, "C163": 1.868, "C135": 1.871}, "bond_angles_degrees": [107.0, 110.8, 113.7], "iao_charge": 0.89, "iao_charge_in_the_clean_stack": 1.07}], "distances_across_the_defect_angstrom": {"C132–C130": 1.57, "C130–C128": 1.58, "C130–C161": 1.59, "C132–C128": 2.69, "C132–C161": 2.73, "C128–C161": 2.73}, "new_bonds_angstrom": {"C128–C130": 1.58, "C130–C132": 1.57, "C130–C161": 1.59}, "broken_bonds_angstrom": {"Si115–C130": 3.6, "C130–Si143": 3.56, "C130–Si148": 3.54}, "largest_move_of_a_host_atom_angstrom": {"within 5 Å": 2.39, "beyond": 0.16}, "hirshfeld_spins": {"C130": 0.48}, "hyperfine_couplings_MHz": [{"atom": "C130", "isotope": "C-13", "isotropic": 123.2, "principal_values": [59.0, 59.1, 251.6]}, {"atom": "Si174", "isotope": "Si-29", "isotropic": -94.2, "principal_values": [-102.7, -90.1, -89.7]}, {"atom": "Si147", "isotope": "Si-29", "isotropic": -78.7, "principal_values": [-87.8, -74.9, -73.4]}, {"atom": "C161", "isotope": "C-13", "isotropic": -22.3, "principal_values": [-25.5, -23.8, -17.6]}], "localised_orbitals": [{"eV": 0.85, "spin": "up", "filling": 1.0, "share_on_the_near_atoms": 0.78, "largest_shares": {"C130": 0.35, "C132": 0.07, "C128": 0.07, "C161": 0.06}}, {"eV": 2.51, "spin": "down", "filling": 0.0, "share_on_the_near_atoms": 0.56, "largest_shares": {"Si115": 0.21, "Si148": 0.09, "Si143": 0.08, "C130": 0.06}}, {"eV": 2.56, "spin": "up", "filling": 0.0, "share_on_the_near_atoms": 0.53, "largest_shares": {"Si115": 0.22, "Si143": 0.12, "Si148": 0.11, "C101": 0.04}}, {"eV": 2.68, "spin": "up", "filling": 0.0, "share_on_the_near_atoms": 0.51, "largest_shares": {"Si148": 0.2, "Si143": 0.2, "Si115": 0.06, "C127": 0.05}}], "included_correction_for_periodic_images_eV": 0.08}], "passivated_in_HSE06": [{"charge": "+3", "net_spin_moment_mu_B": 0, "atoms": [{"atom": "N283", "bonds_angstrom": {"Si147": 1.778, "Si149": 1.778, "Si117": 1.802}, "bond_angles_degrees": [113.7, 115.0, 115.7], "iao_charge": -1.03}, {"atom": "C130", "bonds_angstrom": {"C161": 1.34, "Si143": 2.004, "Si148": 2.036, "Si115": 2.058}, "bond_angles_degrees": [102.1, 102.3, 102.5, 103.0, 107.4, 137.2], "iao_charge": -0.65, "iao_charge_in_the_clean_stack": -1.06}, {"atom": "C128", "bonds_angstrom": {"C161": 1.34, "Si140": 2.008, "Si141": 2.041, "Si113": 2.072}, "bond_angles_degrees": [100.6, 101.9, 102.2, 103.8, 108.6, 137.8], "iao_charge": -0.65, "iao_charge_in_the_clean_stack": -1.06}, {"atom": "C161", "bonds_angstrom": {"C128": 1.34, "C130": 1.34}, "bond_angles_degrees": [159.0], "iao_charge": 0.24, "iao_charge_in_the_clean_stack": -1.08}, {"atom": "Si173", "bonds_angstrom": {"O257": 1.622, "C158": 1.872, "C155": 1.937}, "bond_angles_degrees": [102.9, 109.2, 115.3], "iao_charge": 1.02, "iao_charge_in_the_clean_stack": 1.27}, {"atom": "Si174", "bonds_angstrom": {"O241": 1.605, "C156": 1.852, "C162": 1.899}, "bond_angles_degrees": [107.9, 108.7, 127.9], "iao_charge": 1.21, "iao_charge_in_the_clean_stack": 1.29}, {"atom": "Si177", "bonds_angstrom": {"O222": 1.633, "C163": 1.88, "C164": 1.908}, "bond_angles_degrees": [106.4, 108.4, 110.5], "iao_charge": 1.06, "iao_charge_in_the_clean_stack": 1.27}], "distances_across_the_defect_angstrom": {"C128–C161": 1.34, "C130–C161": 1.34, "C130–C128": 2.64}, "new_bonds_angstrom": {"Si117–N283": 1.8, "C128–C161": 1.34, "C130–C161": 1.34, "Si147–N283": 1.78, "Si149–N283": 1.78}, "broken_bonds_angstrom": {"C161–Si173": 3.22, "C161–Si174": 3.91, "C161–Si177": 3.79}, "largest_move_of_a_host_atom_angstrom": {"within 5 Å": 2.54, "beyond": 0.13}, "localised_orbitals": [{"eV": 1.14, "spin": "both", "filling": 0.0, "share_on_the_near_atoms": 0.56, "largest_shares": {"C161": 0.27, "C128": 0.08, "C130": 0.08, "Si115": 0.06}}, {"eV": 1.36, "spin": "both", "filling": 0.0, "share_on_the_near_atoms": 0.68, "largest_shares": {"C161": 0.32, "C128": 0.08, "C130": 0.08, "Si141": 0.05}}], "included_correction_for_periodic_images_eV": 0.65}, {"charge": "+2", "net_spin_moment_mu_B": 1, "atoms": [{"atom": "N283", "bonds_angstrom": {"Si147": 1.777, "Si149": 1.777, "Si117": 1.803}, "bond_angles_degrees": [114.2, 115.0, 115.6], "iao_charge": -1.03}, {"atom": "C130", "bonds_angstrom": {"C128": 1.413, "C161": 1.413}, "bond_angles_degrees": [140.9], "iao_charge": 0.08, "iao_charge_in_the_clean_stack": -1.06}, {"atom": "C128", "bonds_angstrom": {"C130": 1.413, "Si113": 1.959, "Si140": 1.977, "Si141": 1.999}, "bond_angles_degrees": [98.0, 102.8, 104.3, 109.4, 111.6, 129.1], "iao_charge": -0.69, "iao_charge_in_the_clean_stack": -1.06}, {"atom": "C161", "bonds_angstrom": {"C130": 1.413, "Si115": 1.954, "Si143": 1.97, "Si148": 1.994}, "bond_angles_degrees": [98.7, 102.2, 104.6, 108.0, 112.8, 128.4], "iao_charge": -0.69, "iao_charge_in_the_clean_stack": -1.08}, {"atom": "Si115", "bonds_angstrom": {"C101": 1.857, "C98": 1.869, "C103": 1.872, "C161": 1.954}, "bond_angles_degrees": [102.7, 108.2, 109.9, 111.0, 111.9, 112.8], "iao_charge": 1.05, "iao_charge_in_the_clean_stack": 1.05}, {"atom": "Si143", "bonds_angstrom": {"C129": 1.855, "C127": 1.862, "C158": 1.868, "C161": 1.97}, "bond_angles_degrees": [104.5, 106.5, 109.6, 111.2, 112.2, 112.5], "iao_charge": 1.1, "iao_charge_in_the_clean_stack": 1.07}, {"atom": "Si148", "bonds_angstrom": {"C135": 1.877, "C163": 1.892, "C134": 1.896, "C161": 1.994}, "bond_angles_degrees": [106.3, 108.3, 109.6, 110.2, 110.7, 111.7], "iao_charge": 1.06, "iao_charge_in_the_clean_stack": 1.07}, {"atom": "Si173", "bonds_angstrom": {"O257": 1.636, "C158": 1.871, "C155": 1.932}, "bond_angles_degrees": [102.0, 109.5, 113.9], "iao_charge": 1.03, "iao_charge_in_the_clean_stack": 1.27}], "distances_across_the_defect_angstrom": {"C130–C128": 1.41, "C130–C161": 1.41, "C128–C161": 2.66}, "new_bonds_angstrom": {"Si115–C161": 1.95, "Si117–N283": 1.8, "C128–C130": 1.41, "C130–C161": 1.41, "Si143–C161": 1.97, "Si147–N283": 1.78, "Si148–C161": 1.99, "Si149–N283": 1.78}, "broken_bonds_angstrom": {"Si115–C130": 2.82, "C130–Si143": 2.59, "C130–Si148": 3.08, "C161–Si173": 3.52, "C161–Si174": 4.83, "C161–Si177": 3.73}, "largest_move_of_a_host_atom_angstrom": {"within 5 Å": 3.08, "beyond": 0.09}, "hirshfeld_spins": {"C130": 0.45, "C128": 0.07, "C161": 0.07}, "hyperfine_couplings_MHz": [{"atom": "C130", "isotope": "C-13", "isotropic": 178.2, "principal_values": [120.6, 128.8, 285.2]}, {"atom": "Si115", "isotope": "Si-29", "isotropic": -65.3, "principal_values": [-85.6, -55.4, -55.0]}, {"atom": "Si113", "isotope": "Si-29", "isotropic": -63.6, "principal_values": [-83.2, -54.0, -53.6]}, {"atom": "Si177", "isotope": "Si-29", "isotropic": -52.3, "principal_values": [-62.5, -47.3, -47.1]}], "localised_orbitals": [{"eV": -0.29, "spin": "up", "filling": 1.0, "share_on_the_near_atoms": 0.52, "largest_shares": {"C130": 0.24, "C161": 0.09, "C128": 0.09, "Si115": 0.04}}, {"eV": 1.44, "spin": "down", "filling": 0.0, "share_on_the_near_atoms": 0.56, "largest_shares": {"C130": 0.3, "Si173": 0.07, "Si177": 0.07, "C161": 0.06}}, {"eV": 1.68, "spin": "up", "filling": 0.0, "share_on_the_near_atoms": 0.71, "largest_shares": {"C130": 0.33, "C128": 0.07, "C161": 0.07, "Si140": 0.05}}, {"eV": 2.01, "spin": "down", "filling": 0.0, "share_on_the_near_atoms": 0.68, "largest_shares": {"C130": 0.33, "C128": 0.06, "C161": 0.06}}], "included_correction_for_periodic_images_eV": 0.28}, {"charge": "+1", "net_spin_moment_mu_B": 0, "atoms": [{"atom": "N283", "bonds_angstrom": {"Si149": 1.771, "Si147": 1.771, "Si117": 1.789}, "bond_angles_degrees": [114.8, 115.3, 115.8], "iao_charge": -1.05}, {"atom": "C130", "bonds_angstrom": {"C161": 1.473, "C128": 1.475}, "bond_angles_degrees": [126.7], "iao_charge": -0.07, "iao_charge_in_the_clean_stack": -1.06}, {"atom": "C128", "bonds_angstrom": {"C130": 1.475, "Si113": 1.941, "Si140": 1.95, "Si141": 1.986}, "bond_angles_degrees": [90.0, 102.9, 103.1, 108.7, 120.9, 127.2], "iao_charge": -0.71, "iao_charge_in_the_clean_stack": -1.06}, {"atom": "C161", "bonds_angstrom": {"C130": 1.473, "Si115": 1.932, "Si143": 1.946, "Si148": 1.976}, "bond_angles_degrees": [90.4, 102.6, 103.8, 107.3, 122.3, 125.7], "iao_charge": -0.71, "iao_charge_in_the_clean_stack": -1.08}, {"atom": "Si115", "bonds_angstrom": {"C101": 1.857, "C98": 1.888, "C103": 1.888, "C161": 1.932}, "bond_angles_degrees": [105.2, 108.4, 108.7, 108.7, 112.0, 113.9], "iao_charge": 1.03, "iao_charge_in_the_clean_stack": 1.05}, {"atom": "Si143", "bonds_angstrom": {"C158": 1.84, "C129": 1.849, "C127": 1.879, "C161": 1.946}, "bond_angles_degrees": [104.1, 104.9, 110.3, 110.6, 111.8, 114.7], "iao_charge": 1.1, "iao_charge_in_the_clean_stack": 1.07}, {"atom": "Si148", "bonds_angstrom": {"C135": 1.893, "C163": 1.893, "C134": 1.907, "C161": 1.976}, "bond_angles_degrees": [104.6, 109.4, 109.5, 109.8, 111.3, 112.1], "iao_charge": 1.05, "iao_charge_in_the_clean_stack": 1.07}, {"atom": "Si173", "bonds_angstrom": {"O257": 1.712, "C158": 1.871, "C155": 1.922}, "bond_angles_degrees": [95.1, 106.2, 113.3], "iao_charge": 1.05, "iao_charge_in_the_clean_stack": 1.27}], "distances_across_the_defect_angstrom": {"C130–C161": 1.47, "C130–C128": 1.48, "C128–C161": 2.63}, "new_bonds_angstrom": {"Si115–C161": 1.93, "Si117–N283": 1.79, "C128–C130": 1.48, "C130–C161": 1.47, "Si143–C161": 1.95, "Si147–N283": 1.77, "Si148–C161": 1.98, "Si149–N283": 1.77}, "broken_bonds_angstrom": {"Si115–C130": 2.99, "C130–Si143": 2.45, "C130–Si148": 3.08, "C161–Si173": 3.18, "C161–Si174": 4.74, "C161–Si177": 3.74}, "largest_move_of_a_host_atom_angstrom": {"within 5 Å": 3.05, "beyond": 0.23}, "localised_orbitals": [{"eV": -0.3, "spin": "both", "filling": 1.0, "share_on_the_near_atoms": 0.4, "largest_shares": {"C130": 0.14, "Si177": 0.09, "Si174": 0.07, "C161": 0.06}}, {"eV": 2.05, "spin": "both", "filling": 0.0, "share_on_the_near_atoms": 0.66, "largest_shares": {"C130": 0.38, "C128": 0.07, "C161": 0.07}}], "included_correction_for_periodic_images_eV": 0.08}, {"charge": "0", "net_spin_moment_mu_B": 1, "atoms": [{"atom": "N283", "bonds_angstrom": {"Si149": 1.775, "Si147": 1.777, "Si117": 1.779}, "bond_angles_degrees": [115.0, 115.2, 116.1], "iao_charge": -1.04}, {"atom": "C130", "bonds_angstrom": {"Si143": 1.838, "Si148": 1.842, "Si115": 1.85}, "bond_angles_degrees": [114.4, 114.5, 115.0], "iao_charge": -0.83, "iao_charge_in_the_clean_stack": -1.06}, {"atom": "C128", "bonds_angstrom": {"Si140": 1.842, "Si141": 1.846, "Si113": 1.85}, "bond_angles_degrees": [114.2, 115.5, 115.8], "iao_charge": -0.83, "iao_charge_in_the_clean_stack": -1.06}, {"atom": "C161", "bonds_angstrom": {"Si173": 1.842, "Si177": 1.848, "Si174": 1.855}, "bond_angles_degrees": [115.8, 116.7, 122.2], "iao_charge": -0.84, "iao_charge_in_the_clean_stack": -1.08}], "distances_across_the_defect_angstrom": {"C130–C128": 3.42, "C130–C161": 3.63, "C128–C161": 3.65}, "new_bonds_angstrom": {"Si117–N283": 1.78, "Si147–N283": 1.78, "Si149–N283": 1.78}, "largest_move_of_a_host_atom_angstrom": {"within 5 Å": 0.37, "beyond": 0.08}, "hirshfeld_spins": {"C161": 0.63, "C128": 0.58, "C130": -0.55}, "hyperfine_couplings_MHz": [{"atom": "C128", "isotope": "C-13", "isotropic": 97.2, "principal_values": [34.1, 35.3, 222.2]}, {"atom": "C130", "isotope": "C-13", "isotropic": -94.8, "principal_values": [-214.5, -35.1, -34.8]}, {"atom": "C161", "isotope": "C-13", "isotropic": 77.9, "principal_values": [10.1, 11.3, 212.1]}, {"atom": "Si174", "isotope": "Si-29", "isotropic": 25.7, "principal_values": [23.1, 25.6, 28.4]}], "localised_orbitals": [{"eV": 1.82, "spin": "down", "filling": 0.0, "share_on_the_near_atoms": 0.71, "largest_shares": {"C161": 0.35, "C128": 0.21}}, {"eV": 2.12, "spin": "up", "filling": 0.0, "share_on_the_near_atoms": 0.66, "largest_shares": {"C130": 0.55}}, {"eV": 2.33, "spin": "down", "filling": 0.0, "share_on_the_near_atoms": 0.69, "largest_shares": {"C128": 0.34, "C161": 0.25}}], "included_correction_for_periodic_images_eV": 0.0}, {"charge": "−1", "net_spin_moment_mu_B": 2, "atoms": [{"atom": "N283", "bonds_angstrom": {"Si117": 1.76, "Si149": 1.772, "Si147": 1.774}, "bond_angles_degrees": [115.1, 116.1, 117.3], "iao_charge": -1.04}, {"atom": "C130", "bonds_angstrom": {"Si148": 1.83, "Si143": 1.831, "Si115": 1.836}, "bond_angles_degrees": [114.1, 114.8, 115.5], "iao_charge": -0.86, "iao_charge_in_the_clean_stack": -1.06}, {"atom": "C128", "bonds_angstrom": {"Si141": 1.836, "Si140": 1.837, "Si113": 1.842}, "bond_angles_degrees": [114.5, 115.1, 116.0], "iao_charge": -0.86, "iao_charge_in_the_clean_stack": -1.06}, {"atom": "C161", "bonds_angstrom": {"Si173": 1.787, "Si177": 1.797, "Si174": 1.802}, "bond_angles_degrees": [113.8, 114.7, 119.8], "iao_charge": -1.15, "iao_charge_in_the_clean_stack": -1.08}], "distances_across_the_defect_angstrom": {"C130–C128": 3.43, "C130–C161": 3.52, "C128–C161": 3.52}, "new_bonds_angstrom": {"Si117–N283": 1.76, "Si147–N283": 1.77, "Si149–N283": 1.77}, "largest_move_of_a_host_atom_angstrom": {"within 5 Å": 0.23, "beyond": 0.09}, "hirshfeld_spins": {"C128": 0.56, "C130": 0.55, "C161": 0.15}, "hyperfine_couplings_MHz": [{"atom": "C130", "isotope": "C-13", "isotropic": 57.4, "principal_values": [26.9, 27.3, 118.0]}, {"atom": "C128", "isotope": "C-13", "isotropic": 55.7, "principal_values": [25.0, 25.4, 116.6]}, {"atom": "C161", "isotope": "C-13", "isotropic": 29.3, "principal_values": [20.8, 21.2, 45.9]}, {"atom": "Si113", "isotope": "Si-29", "isotropic": 15.7, "principal_values": [14.4, 15.8, 16.9]}], "localised_orbitals": [{"eV": 0.3, "spin": "up", "filling": 1.0, "share_on_the_near_atoms": 0.51, "largest_shares": {"C130": 0.2, "C128": 0.17, "C134": 0.05, "C129": 0.04}}, {"eV": 0.63, "spin": "up", "filling": 1.0, "share_on_the_near_atoms": 0.77, "largest_shares": {"C161": 0.57}}, {"eV": 0.93, "spin": "down", "filling": 1.0, "share_on_the_near_atoms": 0.75, "largest_shares": {"C161": 0.49}}, {"eV": 2.37, "spin": "down", "filling": 0.0, "share_on_the_near_atoms": 0.68, "largest_shares": {"C128": 0.25, "C130": 0.2, "C161": 0.13}}, {"eV": 2.87, "spin": "down", "filling": 0.0, "share_on_the_near_atoms": 0.67, "largest_shares": {"C130": 0.3, "C128": 0.26}}], "included_correction_for_periodic_images_eV": 0.07, "near_atoms_angstrom": {"N283": [0.24, 1.0, -0.39], "Si147": [-1.07, 1.95, 0.35], "Si149": [1.84, 1.25, 0.32], "Si117": [0.19, 0.78, -2.13], "C128": [-2.14, -1.53, -0.36], "C130": [1.18, -2.36, -0.39], "C161": [-0.21, -0.99, 2.53], "C164": [1.87, 1.23, 2.2], "C135": [3.13, 0.02, -0.31], "C131": [-2.77, 1.48, -0.31], "C162": [-1.1, 1.93, 2.27], "Si141": [-3.23, -0.23, 0.34], "Si148": [2.75, -1.73, 0.31], "Si177": [1.49, -0.53, 2.88], "Si113": [-1.95, -1.47, -2.19], "Si115": [1.04, -2.21, -2.22], "Si174": [-1.55, 0.15, 2.95], "C104": [1.88, 1.25, -2.81], "C102": [-1.1, 1.99, -2.81], "C125": [-0.68, 3.71, -0.23], "C126": [2.34, 2.98, -0.28], "Si173": [-0.57, -2.71, 2.84], "Si140": [-2.36, -3.2, 0.37], "Si143": [0.63, -3.96, 0.31]}}, {"charge": "−2", "net_spin_moment_mu_B": 1, "atoms": [{"atom": "N283", "bonds_angstrom": {"Si117": 1.758, "Si149": 1.765, "Si147": 1.772}, "bond_angles_degrees": [115.5, 116.8, 117.3], "iao_charge": -1.04}, {"atom": "C130", "bonds_angstrom": {"Si143": 1.828, "Si115": 1.829, "Si148": 1.831}, "bond_angles_degrees": [114.2, 115.3, 115.5], "iao_charge": -0.86, "iao_charge_in_the_clean_stack": -1.06}, {"atom": "C128", "bonds_angstrom": {"Si113": 1.78, "Si140": 1.79, "Si141": 1.794}, "bond_angles_degrees": [113.0, 113.4, 114.8], "iao_charge": -1.17, "iao_charge_in_the_clean_stack": -1.06}, {"atom": "C161", "bonds_angstrom": {"Si177": 1.769, "Si173": 1.774, "Si174": 1.782}, "bond_angles_degrees": [114.7, 114.9, 121.5], "iao_charge": -1.22, "iao_charge_in_the_clean_stack": -1.08}], "distances_across_the_defect_angstrom": {"C130–C128": 3.36, "C128–C161": 3.54, "C130–C161": 3.57}, "new_bonds_angstrom": {"Si117–N283": 1.76, "Si147–N283": 1.77, "Si149–N283": 1.77}, "largest_move_of_a_host_atom_angstrom": {"within 5 Å": 0.29, "beyond": 0.11}, "hirshfeld_spins": {"C130": 0.54}, "hyperfine_couplings_MHz": [{"atom": "C130", "isotope": "C-13", "isotropic": 116.5, "principal_values": [57.1, 57.2, 235.2]}, {"atom": "C128", "isotope": "C-13", "isotropic": 28.8, "principal_values": [20.3, 20.4, 45.9]}, {"atom": "Si115", "isotope": "Si-29", "isotropic": 31.9, "principal_values": [29.7, 31.8, 34.2]}, {"atom": "Si148", "isotope": "Si-29", "isotropic": 31.0, "principal_values": [29.6, 30.4, 33.0]}], "localised_orbitals": [{"eV": 1.16, "spin": "down", "filling": 1.0, "share_on_the_near_atoms": 0.7, "largest_shares": {"C161": 0.41, "C128": 0.12}}, {"eV": 1.31, "spin": "up", "filling": 1.0, "share_on_the_near_atoms": 0.7, "largest_shares": {"C161": 0.42, "C128": 0.09, "C130": 0.09}}, {"eV": 1.75, "spin": "up", "filling": 1.0, "share_on_the_near_atoms": 0.73, "largest_shares": {"C128": 0.42, "C161": 0.16}}, {"eV": 1.91, "spin": "down", "filling": 1.0, "share_on_the_near_atoms": 0.73, "largest_shares": {"C128": 0.38, "C161": 0.2}}, {"eV": 3.12, "spin": "down", "filling": 0.0, "share_on_the_near_atoms": 0.66, "largest_shares": {"C130": 0.48}}], "included_correction_for_periodic_images_eV": 0.3}, {"charge": "−3", "net_spin_moment_mu_B": 0, "atoms": [{"atom": "N283", "bonds_angstrom": {"Si117": 1.756, "Si149": 1.764, "Si147": 1.765}, "bond_angles_degrees": [116.3, 116.5, 117.8], "iao_charge": -1.04}, {"atom": "C130", "bonds_angstrom": {"Si115": 1.768, "Si148": 1.772, "Si143": 1.776}, "bond_angles_degrees": [113.0, 114.3, 114.4], "iao_charge": -1.2, "iao_charge_in_the_clean_stack": -1.06}, {"atom": "C128", "bonds_angstrom": {"Si113": 1.769, "Si141": 1.775, "Si140": 1.783}, "bond_angles_degrees": [114.4, 114.6, 114.8], "iao_charge": -1.2, "iao_charge_in_the_clean_stack": -1.06}, {"atom": "C161", "bonds_angstrom": {"Si177": 1.767, "Si173": 1.771, "Si174": 1.772}, "bond_angles_degrees": [114.6, 115.7, 122.7], "iao_charge": -1.22, "iao_charge_in_the_clean_stack": -1.08}], "distances_across_the_defect_angstrom": {"C130–C128": 3.38, "C130–C161": 3.57, "C128–C161": 3.59}, "new_bonds_angstrom": {"Si117–N283": 1.76, "Si147–N283": 1.77, "Si149–N283": 1.76}, "largest_move_of_a_host_atom_angstrom": {"within 5 Å": 0.32, "beyond": 0.13}, "localised_orbitals": [{"eV": 1.51, "spin": "both", "filling": 1.0, "share_on_the_near_atoms": 0.68, "largest_shares": {"C161": 0.34, "C128": 0.1, "C130": 0.1}}, {"eV": 2.22, "spin": "both", "filling": 1.0, "share_on_the_near_atoms": 0.71, "largest_shares": {"C161": 0.28, "C128": 0.2, "C130": 0.14}}, {"eV": 2.58, "spin": "both", "filling": 1.0, "share_on_the_near_atoms": 0.71, "largest_shares": {"C130": 0.31, "C128": 0.26}}], "included_correction_for_periodic_images_eV": 0.72}], "higher_forms_with_the_passivant": {"charge +3": {"r²SCAN": [{"eV_higher": 0.33, "net_spin_moment_mu_B": 0, "new_bonds_angstrom": {"Si117–N283": 2.02, "C128–C161": 1.49, "C130–C161": 1.49, "Si147–N283": 2.01, "Si149–N283": 2.02, "C161–N283": 1.56}, "broken_bonds_angstrom": {"C161–Si173": 3.49, "C161–Si174": 3.72, "C161–Si177": 3.6}}]}, "charge +2": {"r²SCAN": [{"eV_higher": 0.17, "net_spin_moment_mu_B": 1, "new_bonds_angstrom": {"Si115–C128": 1.95, "Si117–N283": 2.0, "C128–C130": 1.56, "C128–Si143": 1.96, "C128–Si148": 1.91, "C130–C161": 1.58, "C130–N283": 1.64, "Si147–N283": 1.96, "Si149–N283": 1.9}, "broken_bonds_angstrom": {"Si113–C128": 3.63, "Si115–C130": 3.09, "C128–Si140": 3.63, "C128–Si141": 4.59, "C130–Si143": 3.04, "C130–Si148": 2.73}}, {"eV_higher": 0.26, "net_spin_moment_mu_B": 1, "new_bonds_angstrom": {"Si117–N283": 1.95, "C128–C161": 1.55, "C130–C161": 1.55, "Si147–N283": 1.96, "Si149–N283": 1.96, "C161–N283": 1.65}, "broken_bonds_angstrom": {"C161–Si173": 3.38, "C161–Si174": 3.59, "C161–Si177": 3.5}}, {"eV_higher": 1.64, "net_spin_moment_mu_B": 1, "new_bonds_angstrom": {"Si117–N283": 1.8, "C128–C130": 1.41, "Si147–N283": 1.77, "Si149–N283": 1.77}, "broken_bonds_angstrom": {"C128–Si141": 3.06, "C130–Si148": 3.01}}]}, "charge +1": {"r²SCAN": [{"eV_higher": 0.14, "net_spin_moment_mu_B": 0, "new_bonds_angstrom": {"Si115–C161": 2.0, "Si117–N283": 1.77, "C128–C130": 1.49, "C128–C161": 1.48, "C130–Si173": 1.92, "C130–Si174": 1.98, "C130–Si177": 1.94, "Si143–C161": 1.95, "Si147–N283": 1.76, "Si148–C161": 1.93, "Si149–N283": 1.78}, "broken_bonds_angstrom": {"Si113–C128": 3.49, "Si115–C130": 4.51, "C128–Si140": 2.39, "C128–Si141": 3.45, "C130–Si143": 3.47, "C130–Si148": 3.43, "C161–Si173": 3.42, "C161–Si174": 4.42, "C161–Si177": 3.41}}, {"eV_higher": 0.27, "net_spin_moment_mu_B": 0, "new_bonds_angstrom": {"Si117–N283": 1.77, "Si147–N283": 1.78, "Si149–N283": 1.77}}]}, "charge 0": {"HSE06": [{"eV_higher": 0.11, "net_spin_moment_mu_B": 3, "new_bonds_angstrom": {"Si117–N283": 1.78, "Si147–N283": 1.78, "Si149–N283": 1.78}}], "r²SCAN": [{"eV_higher": 0.05, "net_spin_moment_mu_B": 1, "new_bonds_angstrom": {"Si117–N283": 1.78, "Si147–N283": 1.78, "Si149–N283": 1.78}}, {"eV_higher": 0.12, "net_spin_moment_mu_B": 3, "new_bonds_angstrom": {"Si117–N283": 1.79, "Si147–N283": 1.78, "Si149–N283": 1.78}}, {"eV_higher": 1.79, "net_spin_moment_mu_B": 1, "new_bonds_angstrom": {"Si117–N283": 1.78, "C128–C161": 1.57, "C130–C161": 1.56, "Si147–N283": 1.77, "Si149–N283": 1.77}, "broken_bonds_angstrom": {"C161–Si174": 3.38, "C161–Si177": 3.37}}]}, "charge −1": {"r²SCAN": [{"eV_higher": 0.63, "net_spin_moment_mu_B": 0, "new_bonds_angstrom": {"Si117–N283": 1.77, "Si147–N283": 1.78, "Si149–N283": 1.77}}]}}, "run_times": ["r²SCAN relaxation in our DFT code, 34 runs (281 to 282 atoms): 48 to 524 s each on 16 vCPUs (AMD EPYC, Intel Xeon).", "search of the defect's forms with the learned potential PET-MAD, 4 runs (281 atoms): 386 to 938 s each on 16 vCPUs (AMD EPYC).", "r²SCAN single point with a search for lower states in our DFT code, 8 runs (281 to 282 atoms): 85 to 473 s each on 16 vCPUs (AMD EPYC).", "r²SCAN rough single points on the proposed forms in our DFT code, 5 runs (281 atoms): 50 to 111 s each on 16 vCPUs (AMD EPYC, Intel Xeon 6975P-C).", "relaxations with a learned potential, and not DFT, 28 runs (281 atoms): 6 to 14 s each on one shared H100.", "HSE06 relaxation in our DFT code, 11 runs (281 to 282 atoms): 221 to 579 s each on 16 vCPUs (AMD EPYC).", "HSE06 single point with a search for lower states in our DFT code, 7 runs (281 to 282 atoms): 29 to 129 s each on one H200.", "HSE06 relaxation in our DFT code, 11 runs (281 atoms): 15 to 27 s each on one H100.", "HSE06 single point with a search for lower states in our DFT code, 8 runs (281 atoms): 31 to 64 s each on one H100.", "HISS single point with a search for lower states in our DFT code, 6 runs (281 to 282 atoms): 47 to 110 s each on one H200.", "HISS single point with a search for lower states in our DFT code, 9 runs (281 atoms): 47 to 98 s each on one H100.", "TASK single point with a search for lower states in our DFT code, 8 runs (281 to 282 atoms): 84 to 530 s each on 16 vCPUs (AMD EPYC).", "r²SCAN relaxation in our DFT code, 29 runs (281 atoms): 10 to 25 s each on one H100.", "r²SCAN single point with a search for lower states in our DFT code, 8 runs (281 atoms): 12 to 25 s each on one H100.", "TASK single point with a search for lower states in our DFT code, 7 runs (281 atoms): 11 to 32 s each on one H100."]}